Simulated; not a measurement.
{"material": "amorphous SiO₂/largely crystalline HfO₂ with an oxide layer of 75% Ga and 25% Tl", "family": "dipole layers between amorphous silica and largely crystalline hafnia", "design": {"dopant": "Tl", "codopant": "Ga", "share": 75}, "added_cations_1e14_per_cm2": {"Ga": 5.44, "Tl": 1.81}, "method": "Learned potentials made this structure. NEP89 quenched the two films, and PET-MAD relaxed them, and then, with every mass set to 25 u, melted the middle of the stack at 5000 K, held it at 3200 K for 4.5 ps, cooled it to 1400 K in 9 ps and then to 100 K, and relaxed it. r²SCAN at 500 eV (PAW, Γ point, dipole correction) then relaxed it for up to 12 steps, towards 0.12 eV/Å. Atoms tagged 0 stayed where the potentials put them, and those tagged 2 moved as one body. The undoped stacks' and crystalline oxides' values were calculated beforehand in the DFT code, with the same PAW files. A threshold shift is the vacuum step of a blank, which is the same stack with a layer of HfO₂, less this stack's.", "check_against_measurements": "This method missed its check: for six elements, differences between mean shifts were 0.32 V off, where 0.25 was allowed and predicting no change gives 0.44. That supports a large change's direction, and not its size. The other quantities are unchecked. No measured shift was compared for Ga. No measured shift was compared for Tl.", "limits": "There is no silicon channel, gate metal or fixed charge, and the layer was put at the interface by hand. The potentials have no explicit long-range electrostatics. PET-MAD's energies favour large dipoles more than r²SCAN's do, so it probably exaggerates differences between layers. The slab's free faces can set its gap. The melt's height is fixed by an assumed volume for each oxide, which the added thickness mostly repeats.", "note": "This is one small glass. Its step scatters from glass to glass by 0.6 to 1.2 V, depending on the layer, so only the mean of many is a prediction. A state's shares are as the DFT code divides it among the atoms, and another division would give other shares.", "zero_of_the_shifts": "The blank only adds HfO₂ to HfO₂, which should shift nothing, yet its vacuum step lies 0.26 ± 0.05 V from that of the stack with no layer, for an unknown cause. So the zero of these shifts is unsure by about that much, and those from the blank were mostly more negative than the measured ones.", "threshold_shift_of_all_cells_V": {"mean": -0.435, "standard_error": 0.077, "cells": 125, "mean_from_the_stack_with_no_layer": -0.174}, "r2SCAN": {"vacuum_step_hafnia_less_silica_eV": -1.89, "slab_gap_eV": 4.038, "highest_filled_state_shares": {"Si": 0.01, "O": 0.96, "Hf": 0.02, "Ga": 0.01, "Tl": 0.0}, "lowest_empty_state_shares": {"Si": 0.0, "O": 0.4, "Hf": 0.57, "Ga": 0.03, "Tl": 0.0}, "threshold_shift_V": -0.131, "largest_force_left_eV_per_angstrom": 0.098, "dopants": {"Ga": {"effective_coordination_number": 4.22, "oxygen_bond_angstrom": 1.888, "share_of_its_oxygens_on_Si": 0.48, "share_of_its_oxygens_on_Hf": 0.76}, "Tl": {"effective_coordination_number": 4.1, "oxygen_bond_angstrom": 2.811, "share_of_its_oxygens_on_Si": 0.67, "share_of_its_oxygens_on_Hf": 0.67}}, "Si_O_Si_bridges": 41, "oxygens_on_one_Si": 14, "O_O_bonds": 0}, "structure_from_the_learned_potentials": {"cell_angstrom": [10.5, 10.5, 29.0], "elements": "Si O Si O Si O Si Si O O O Si O Si O O O Si O O O O Si O Si O O O O Si O O O O O O Si Si Si Si Si O O O O O Si O O O O O O O O O Si O O O Si Si O O O Si O Si O O Si Si O O Hf Hf O O Hf O Hf O O O O Hf Hf O Hf O Hf O O Hf O O O O O Hf O Hf O O O O Hf O O O O Hf O O Hf O O Hf Hf O O Hf O Hf Hf O Hf O O O Hf O O O Hf O O O O O O Hf Hf O O Ga O O Ga O Tl O Ga Ga O O Ga Ga O O O Tl", "tags": "010100001111110111111101100110010010111010000111100000100001010011010010121221122121122112221112211121211111221211112211122212121221221222121222111111111111111111", "positions_angstrom": [[3.743, 9.258, 7.396], [5.126, 4.009, 10.884], [0.996, 9.025, 6.554], [3.762, 1.692, 10.83], [5.669, 6.847, 7.562], [3.729, 0.395, 7.609], [1.188, 6.043, 6.235], [9.689, 3.949, 6.003], [7.31, 0.358, 11.832], [2.554, 0.164, 12.435], [9.139, 1.71, 13.25], [8.74, 1.043, 9.418], [1.617, 7.796, 10.583], [1.487, 3.958, 10.738], [6.398, 7.084, 8.987], [9.424, 3.086, 18.181], [3.488, 3.978, 14.891], [9.951, 5.316, 14.995], [0.144, 4.414, 9.981], [9.028, 10.092, 10.117], [5.76, 5.296, 13.109], [10.142, 3.906, 14.245], [3.985, 4.706, 6.356], [9.741, 8.493, 16.035], [10.09, 2.282, 14.445], [5.349, 4.508, 5.43], [6.988, 3.467, 7.264], [8.806, 2.126, 10.621], [6.009, 4.759, 16.078], [10.188, 5.199, 8.669], [9.614, 4.097, 7.63], [1.329, 2.421, 11.323], [8.946, 6.193, 8.953], [3.477, 3.138, 6.594], [1.832, 5.2, 11.71], [4.702, 2.614, 8.676], [6.338, 4.484, 11.85], [5.071, 7.53, 16.593], [4.124, 3.079, 10.07], [4.295, 1.884, 7.292], [8.059, 1.844, 12.042], [2.595, 9.152, 6.246], [4.532, 5.652, 7.606], [8.241, 4.316, 5.298], [0.747, 9.041, 8.165], [2.748, 3.865, 9.726], [1.553, 6.803, 11.93], [7.766, 8.033, 10.877], [0.083, 6.975, 12.509], [8.18, 1.117, 6.26], [0.695, 7.567, 5.887], [9.844, 1.242, 8.269], [0.072, 10.287, 6.066], [0.232, 5.026, 5.417], [1.764, 10.496, 10.05], [2.716, 5.594, 5.831], [6.854, 4.629, 6.112], [5.634, 1.477, 6.479], [7.288, 1.22, 8.67], [7.088, 3.103, 12.338], [9.772, 1.103, 6.618], [8.247, 9.504, 11.43], [5.046, 8.304, 7.059], [3.22, 8.6, 8.789], [7.308, 5.44, 10.936], [7.669, 6.674, 9.937], [6.85, 6.189, 6.622], [1.761, 8.97, 9.457], [0.929, 5.877, 7.846], [10.278, 2.436, 5.819], [2.292, 1.082, 11.158], [7.044, 1.832, 7.174], [4.27, 8.341, 20.068], [2.952, 3.097, 21.689], [2.647, 2.597, 15.962], [1.703, 6.588, 23.276], [5.806, 4.843, 23.7], [1.468, 1.394, 19.481], [0.071, 1.482, 17.656], [0.556, 4.839, 23.702], [1.704, 3.091, 23.276], [1.665, 0.793, 16.775], [8.201, 3.09, 21.69], [4.319, 1.285, 20.145], [9.197, 1.355, 20.1], [9.615, 8.339, 22.172], [6.953, 3.091, 23.276], [2.185, 8.408, 16.496], [2.872, 2.887, 19.564], [0.559, 8.339, 23.696], [4.366, 8.343, 22.171], [5.48, 10.092, 21.886], [4.083, 4.914, 19.853], [5.299, 4.585, 18.075], [3.492, 0.581, 15.176], [0.558, 1.341, 23.699], [8.2, 6.594, 21.689], [6.898, 0.549, 18.783], [9.599, 6.74, 18.218], [5.257, 9.97, 19.161], [2.999, 4.844, 23.648], [8.119, 6.812, 19.566], [0.229, 6.587, 21.886], [1.428, 4.218, 19.606], [9.423, 8.332, 20.142], [1.664, 8.544, 19.392], [8.442, 10.029, 19.566], [9.285, 4.983, 16.455], [0.231, 3.091, 21.886], [2.95, 10.09, 21.688], [6.951, 8.524, 19.354], [9.616, 4.839, 22.173], [3.45, 10.387, 18.423], [6.309, 3.269, 19.058], [9.891, 8.032, 14.066], [0.764, 6.304, 15.08], [8.25, 1.344, 23.647], [1.702, 10.089, 23.273], [0.416, 8.187, 17.648], [9.917, 10.08, 18.145], [1.12, 3.383, 16.98], [9.616, 1.342, 22.172], [5.808, 1.341, 23.701], [6.952, 6.592, 23.275], [8.13, 3.054, 19.629], [3.0, 8.341, 23.646], [3.019, 6.803, 19.435], [3.0, 1.343, 23.641], [7.09, 5.689, 18.249], [8.247, 4.842, 23.644], [4.366, 4.842, 22.172], [9.15, 4.864, 20.009], [8.251, 8.342, 23.648], [8.2, 10.093, 21.69], [0.121, 4.837, 18.25], [5.479, 3.092, 21.887], [2.95, 6.592, 21.689], [5.808, 8.344, 23.699], [3.775, 3.134, 17.684], [0.227, 10.09, 21.886], [4.48, 6.607, 17.858], [4.368, 1.341, 22.17], [6.954, 10.092, 23.277], [5.479, 6.593, 21.885], [8.923, 9.245, 12.866], [3.148, 10.0, 16.669], [4.185, 6.956, 15.27], [4.922, 9.106, 17.01], [1.966, 0.188, 14.131], [1.186, 1.874, 14.324], [7.654, 10.098, 15.824], [6.634, 7.419, 16.181], [2.236, 10.232, 19.846], [2.301, 7.456, 14.823], [8.724, 6.288, 14.484], [1.202, 9.026, 14.195], [7.591, 5.851, 16.311], [4.838, 5.144, 14.649], [9.587, 1.638, 15.843], [1.57, 6.365, 18.095], [2.738, 7.222, 12.988], [4.48, 8.804, 12.012]]}, "structure_after_r2SCAN": {"cell_angstrom": [10.5, 10.5, 29.0], "elements": "Si O Si O Si O Si Si O O O Si O Si O O O Si O O O O Si O Si O O O O Si O O O O O O Si Si Si Si Si O O O O O Si O O O O O O O O O Si O O O Si Si O O O Si O Si O O Si Si O O Hf Hf O O Hf O Hf O O O O Hf Hf O Hf O Hf O O Hf O O O O O Hf O Hf O O O O Hf O O O O Hf O O Hf O O Hf Hf O O Hf O Hf Hf O Hf O O O Hf O O O Hf O O O O O O Hf Hf O O Ga O O Ga O Tl O Ga Ga O O Ga Ga O O O Tl", "tags": "010100001111110111111101100110010010111010000111100000100001010011010010121221122121122112221112211121211111221211112211122212121221221222121222111111111111111111", "positions_angstrom": [[3.743, 9.258, 7.396], [5.06, 4.076, 10.836], [0.996, 9.025, 6.554], [3.748, 1.717, 10.839], [5.669, 6.847, 7.562], [3.729, 0.395, 7.609], [1.188, 6.043, 6.235], [9.689, 3.949, 6.003], [7.219, 0.371, 11.734], [2.523, 0.177, 12.443], [9.005, 1.679, 13.205], [8.737, 1.055, 9.414], [1.6, 7.791, 10.565], [1.456, 3.946, 10.727], [6.398, 7.084, 8.987], [9.209, 3.059, 18.132], [3.315, 3.942, 14.85], [9.767, 5.305, 14.93], [0.113, 4.406, 9.982], [9.038, 10.117, 10.135], [5.656, 5.277, 13.104], [9.971, 3.887, 14.196], [3.985, 4.706, 6.356], [9.566, 8.5, 15.958], [9.927, 2.268, 14.401], [5.349, 4.508, 5.43], [6.988, 3.467, 7.264], [8.771, 2.155, 10.602], [5.807, 4.703, 16.054], [10.188, 5.199, 8.669], [9.614, 4.097, 7.63], [1.305, 2.414, 11.319], [8.946, 6.193, 8.953], [3.477, 3.138, 6.594], [1.796, 5.196, 11.693], [4.702, 2.614, 8.676], [6.265, 4.508, 11.827], [4.885, 7.469, 16.583], [4.088, 3.093, 10.05], [4.295, 1.884, 7.292], [7.96, 1.853, 11.98], [2.595, 9.152, 6.246], [4.532, 5.652, 7.606], [8.241, 4.316, 5.298], [0.747, 9.041, 8.165], [2.699, 3.846, 9.694], [1.478, 6.793, 11.9], [7.762, 8.046, 10.838], [-0.01, 6.98, 12.432], [8.18, 1.117, 6.26], [0.695, 7.567, 5.887], [9.844, 1.242, 8.269], [0.072, 10.287, 6.066], [0.232, 5.026, 5.417], [1.776, 10.496, 10.046], [2.716, 5.594, 5.831], [6.854, 4.629, 6.112], [5.634, 1.477, 6.479], [7.288, 1.22, 8.67], [6.987, 3.104, 12.284], [9.772, 1.103, 6.618], [8.184, 9.525, 11.395], [5.046, 8.304, 7.059], [3.22, 8.6, 8.789], [7.27, 5.463, 10.953], [7.665, 6.671, 9.931], [6.85, 6.189, 6.622], [1.761, 8.973, 9.452], [0.929, 5.877, 7.846], [10.278, 2.436, 5.819], [2.284, 1.088, 11.156], [7.044, 1.832, 7.174], [4.014, 8.291, 20.016], [2.684, 3.063, 21.636], [2.468, 2.565, 15.918], [1.436, 6.555, 23.222], [5.539, 4.81, 23.646], [1.22, 1.355, 19.428], [-0.148, 1.443, 17.601], [0.289, 4.806, 23.648], [1.436, 3.057, 23.222], [1.442, 0.746, 16.725], [7.934, 3.057, 21.636], [4.055, 1.26, 20.098], [8.919, 1.325, 20.04], [9.348, 8.305, 22.118], [6.686, 3.058, 23.222], [1.992, 8.359, 16.465], [2.637, 2.838, 19.514], [0.292, 8.306, 23.642], [4.098, 8.309, 22.118], [5.213, 10.059, 21.832], [3.872, 4.864, 19.812], [5.079, 4.5, 18.044], [3.319, 0.587, 15.182], [0.291, 1.308, 23.645], [7.933, 6.56, 21.635], [6.655, 0.453, 18.655], [9.357, 6.714, 18.14], [5.025, 9.9, 19.096], [2.732, 4.811, 23.594], [7.894, 6.777, 19.517], [-0.038, 6.554, 21.832], [1.226, 4.215, 19.56], [9.184, 8.301, 20.086], [1.422, 8.508, 19.336], [8.192, 9.994, 19.5], [9.088, 4.945, 16.383], [-0.036, 3.058, 21.832], [2.682, 10.057, 21.634], [6.705, 8.456, 19.331], [9.349, 4.806, 22.119], [3.216, 10.34, 18.384], [6.074, 3.171, 19.018], [9.762, 8.013, 14.001], [0.594, 6.273, 15.038], [7.983, 1.311, 23.594], [1.435, 10.056, 23.219], [0.186, 8.156, 17.585], [9.686, 10.045, 18.096], [0.93, 3.339, 16.954], [9.349, 1.308, 22.118], [5.54, 1.308, 23.647], [6.684, 6.558, 23.221], [7.91, 3.054, 19.572], [2.733, 8.308, 23.592], [2.781, 6.745, 19.373], [2.732, 1.309, 23.587], [6.895, 5.564, 18.249], [7.98, 4.809, 23.59], [4.098, 4.809, 22.119], [8.949, 4.844, 19.97], [7.984, 8.308, 23.594], [7.932, 10.059, 21.637], [-0.087, 4.801, 18.2], [5.212, 3.058, 21.834], [2.683, 6.558, 21.635], [5.541, 8.31, 23.645], [3.566, 3.078, 17.645], [-0.04, 10.057, 21.832], [4.271, 6.544, 17.83], [4.1, 1.308, 22.116], [6.686, 10.058, 23.223], [5.212, 6.56, 21.831], [8.778, 9.267, 12.868], [2.925, 9.964, 16.632], [4.027, 6.906, 15.248], [4.708, 9.043, 16.99], [1.821, 0.175, 14.09], [1.018, 1.852, 14.29], [7.443, 10.09, 15.719], [6.463, 7.358, 16.226], [1.996, 10.192, 19.79], [2.138, 7.426, 14.799], [8.57, 6.29, 14.404], [1.07, 9.012, 14.144], [7.395, 5.779, 16.31], [4.67, 5.105, 14.605], [9.392, 1.63, 15.789], [1.343, 6.333, 18.026], [2.629, 7.212, 12.99], [4.402, 8.726, 11.973]]}, "run_times": ["melt and quench of 2 cells with the learned potential PET-MAD, 64 runs (162 atoms): 3,101 to 7,456 s each on 4 vCPUs (AMD EPYC, Intel Xeon).", "r²SCAN relaxation, 126 runs (162 atoms): 112 to 1,014 s each on 16 vCPUs (AMD EPYC, Intel Xeon).", "HSE06 single point, 4 runs (162 atoms): 435 to 557 s each on 16 vCPUs (AMD EPYC)."]}